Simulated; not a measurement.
{"material": "amorphous Ni₆₄Zr₁₉Ti₁₇", "nominal_atomic_percent": {"Ni": 64.0, "Ti": 17.0, "Zr": 19.0}, "how_its_cells_were_made": "The learned potential PET-MAD-S 1.6 cooled 6 melts of about 100 atoms (starting temperature 1800 to 2100 K) at 14 to 16 K/ps, with its pressure corrected to DFT's, to 45% of their starting temperature, and then to 300 K in a few ps. VASP, in r²SCAN at one k-point, without spin, then relaxed each glass's atoms and volume at 0 K. So fast a quench leaves more disorder than a real glass has, and the composition may really crystallise or unmix.", "cell": "Number 2 of 6. One cell's values scatter about the glass's.", "atoms_in_the_cell": {"Ni": 64, "Ti": 17, "Zr": 19}, "structure": {"method": "A learned potential's quench, relaxed in r²SCAN by VASP.", "cubic_cell_side_angstrom": 11.079, "positions_angstrom": {"Ni": [[7.94, 0.07, 4.87], [10.02, 4.49, 7.05], [4.75, 1.47, 9.64], [8.54, 6.22, 0.2], [9.18, 10.33, 0.08], [9.69, 6.76, 6.19], [3.0, 6.37, 5.34], [9.98, 9.67, 4.1], [7.92, 6.1, 2.81], [1.07, 4.3, 8.44], [8.58, 9.17, 8.74], [3.09, 5.09, 10.12], [9.53, 4.01, 0.33], [6.12, 4.32, 3.81], [2.73, 0.54, 8.13], [6.2, 6.38, 10.66], [5.55, 3.11, 8.08], [10.92, 1.79, 0.16], [5.17, 10.98, 4.9], [0.75, 0.21, 4.47], [6.17, 1.86, 0.41], [0.48, 8.04, 2.3], [10.15, 6.5, 3.86], [3.02, 7.44, 3.12], [1.48, 6.81, 9.24], [1.07, 1.91, 9.26], [2.69, 4.04, 1.42], [3.58, 0.57, 2.82], [3.81, 4.72, 3.64], [4.9, 3.19, 2.01], [7.47, 2.53, 3.14], [7.33, 1.86, 9.01], [2.34, 7.84, 7.13], [0.98, 10.82, 10.6], [9.08, 2.27, 6.68], [6.47, 7.65, 1.78], [5.36, 0.42, 7.59], [4.7, 7.2, 6.87], [1.01, 10.2, 6.77], [3.76, 8.74, 5.05], [7.97, 0.16, 7.37], [3.16, 5.55, 7.72], [8.6, 11.06, 2.6], [0.29, 3.23, 2.04], [5.22, 8.65, 0.05], [2.31, 4.03, 5.83], [4.76, 11.01, 0.75], [7.65, 8.33, 10.72], [10.92, 8.08, 7.92], [6.96, 10.18, 1.11], [7.28, 4.16, 10.06], [10.06, 0.22, 6.02], [9.33, 4.15, 2.8], [4.66, 2.37, 4.23], [7.58, 4.18, 7.49], [3.84, 1.99, 6.43], [6.88, 9.48, 3.56], [10.59, 5.65, 9.88], [2.26, 9.74, 3.21], [7.01, 6.63, 6.61], [6.08, 8.18, 8.76], [1.65, 6.39, 0.64], [10.94, 4.04, 4.85], [8.16, 7.8, 4.68]], "Ti": [[9.39, 9.11, 6.45], [0.83, 5.91, 6.76], [2.87, 0.04, 5.38], [4.75, 9.32, 2.65], [10.44, 5.88, 1.47], [5.66, 5.51, 8.49], [4.72, 4.43, 5.99], [6.82, 10.64, 9.7], [6.05, 0.8, 2.77], [7.09, 4.42, 1.42], [1.68, 9.35, 8.89], [1.0, 3.97, 10.84], [4.91, 3.72, 10.7], [3.97, 10.29, 9.83], [4.05, 9.56, 7.34], [3.8, 7.44, 9.45], [3.15, 3.09, 8.43]], "Zr": [[0.76, 2.12, 6.66], [4.33, 6.12, 1.37], [9.62, 3.17, 9.05], [8.89, 8.43, 2.11], [8.54, 1.68, 0.72], [8.54, 6.5, 8.61], [9.82, 1.9, 4.0], [2.76, 1.53, 0.44], [0.92, 8.31, 4.92], [2.46, 8.88, 0.76], [8.26, 4.85, 5.1], [2.11, 2.47, 3.66], [5.63, 6.86, 4.29], [10.57, 8.24, 10.54], [6.58, 9.28, 6.31], [6.65, 2.0, 5.87], [1.39, 5.48, 3.44], [10.18, 0.06, 8.75], [0.15, 10.81, 1.93]]}}, "density": {"method": "The volume that VASP's r²SCAN gave after the learned potential's quench.", "known_error": "Against 31 measured amorphous metals it was 3% high on average, and its root-mean-square error in a change was 9%.", "g_per_cm3": 7.7}, "resistivity": {"method": "Calculated by the Kubo–Greenwood formula, in r²SCAN without spin, by our plane-wave PAW DFT code, at 500 eV on a shifted 3×3×3 mesh. The formula's delta function is broadened to a half-width of 0.1 eV at 1/e of its height. The conductivity is averaged over the axes. The structure is VASP's relaxed one, with no thermal motion, so the temperature enters only by the Fermi function. Spin–orbit coupling, localisation beyond the cell, and a real sample's impurities, voids and surfaces are left out.", "known_error": "It narrowly missed our bar on 93 measured amorphous metals with under 40% of Mn, Fe and Co. It was about 10% low on average, and the root-mean-square error of the logarithm was 26% (32% among films), against 53% for one constant. By a split made afterwards, the 71 that are based on transition metals give 21% against 28%, with 83% of clearly different pairs in the right order, where our bar is 85%. All ten that measure over 300 µΩ cm came out at 0.4 to 0.7 of that. Only one of the 93 held nitrogen, and none was a boride or phosphide of an early transition metal.", "at_300_k_microohm_cm": 168.0, "at_other_broadenings_microohm_cm": {"0.05 eV": 177.0, "0.2 eV": 163.0, "0.4 eV": 162.0}, "notes_on_the_results": {"cautions": ["Among the checked alloys that were calculated at 100 to 200 µΩ cm, one constant did as well as this method (22%), so a small difference from another such alloy may not be real."]}}, "density_of_states": {"method": "Our sums over the same levels, in r²SCAN without spin, by our plane-wave PAW DFT code, each broadened by exp(−x²/s²) with s = 0.15 eV, and counting both spins.", "known_error": "It wasn't checked against measurements. A measured Sommerfeld coefficient is larger than the bare one, by the electrons' coupling to vibrations and spins.", "at_the_fermi_level_per_ev_and_atom": 0.76}, "run_times": ["r²SCAN ground state and Kubo–Greenwood sums in our DFT code (100 atoms): 323 s on 16 vCPUs (AMD EPYC)."]}